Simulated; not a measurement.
{"material": "amorphous Si₈₆Mg₁₄ oxynitride with 20% N", "nominal_atomic_percent": {"Mg": 5.2, "N": 12.57, "O": 50.27, "Si": 31.96}, "how_its_cells_were_made": "The learned potential PET-MAD-S 1.6 cooled 6 melts of about 98 atoms (starting temperature 3500 to 4400 K) at 77 to 97 K/ps, with its pressure corrected to DFT's, to 45% of their starting temperature, and then to 300 K in a few ps. VASP, in r²SCAN+rVV10 without spin, then relaxed each glass's atoms and volume at 0 K. Springs kept the hot anions from pairing. So fast a quench leaves more disorder than a real glass has, and the composition may really crystallise or unmix.", "cell": "Number 1 of 6. One cell's values scatter about the glass's.", "atoms_in_the_cell": {"Mg": 5, "N": 12, "O": 49, "Si": 31}, "structure": {"method": "A learned potential's quench, last relaxed in r²SCAN+rVV10 by our DFT code.", "cubic_cell_side_angstrom": 10.776, "positions_angstrom": {"Mg": [[7.52, 5.88, 6.45], [0.36, 9.71, 9.03], [6.93, 6.62, 9.08], [8.77, 7.07, 3.52], [10.59, 9.58, 3.32]], "N": [[2.75, 6.05, 2.88], [6.75, 4.06, 5.99], [3.35, 4.05, 1.08], [1.65, 5.92, 10.08], [7.61, 1.69, 4.54], [3.48, 9.55, 5.95], [10.27, 8.08, 4.75], [6.64, 9.93, 5.78], [2.8, 2.26, 3.16], [1.34, 0.03, 4.12], [0.27, 5.53, 4.05], [0.8, 9.29, 6.97]], "O": [[6.72, 1.6, 10.17], [7.4, 10.16, 0.4], [8.13, 1.91, 1.61], [10.41, 4.26, 8.4], [9.35, 10.4, 5.0], [2.7, 8.78, 3.34], [3.24, 1.44, 8.38], [5.72, 8.01, 9.88], [7.45, 4.09, 0.51], [5.62, 1.8, 2.48], [6.96, 7.59, 7.39], [9.03, 3.94, 4.77], [2.08, 7.14, 5.22], [2.67, 9.77, 8.69], [8.69, 2.68, 7.08], [3.81, 5.16, 9.29], [2.73, 0.7, 10.72], [1.06, 1.98, 1.19], [4.69, 7.51, 4.1], [8.63, 5.6, 2.38], [1.88, 3.13, 9.87], [4.72, 5.48, 5.46], [2.94, 7.52, 7.85], [10.62, 6.2, 6.61], [4.96, 10.59, 9.81], [4.17, 3.45, 7.03], [7.13, 10.17, 8.51], [0.35, 0.77, 9.6], [7.29, 10.6, 3.08], [4.84, 2.85, 4.67], [0.49, 6.88, 1.6], [7.24, 6.53, 0.28], [2.44, 1.8, 5.8], [8.91, 2.76, 9.72], [8.97, 9.14, 7.12], [10.77, 8.11, 10.01], [0.34, 2.55, 3.96], [7.13, 6.61, 4.61], [5.35, 5.2, 2.96], [4.93, 1.0, 6.6], [4.31, 0.21, 4.17], [0.54, 3.75, 6.05], [2.04, 5.17, 7.51], [9.66, 5.71, 10.7], [4.58, 6.54, 0.95], [6.3, 8.36, 1.85], [8.93, 8.84, 2.35], [7.92, 5.03, 8.31], [0.93, 4.26, 1.95]], "Si": [[1.09, 5.73, 2.56], [3.47, 0.21, 9.4], [2.06, 3.08, 1.84], [7.79, 0.01, 4.8], [7.98, 3.04, 5.64], [0.47, 6.78, 5.21], [8.89, 3.71, 8.39], [1.38, 1.63, 10.41], [2.43, 8.97, 7.26], [0.23, 6.7, 10.71], [10.19, 9.21, 6.04], [7.36, 9.14, 7.26], [4.05, 5.39, 1.95], [2.76, 9.99, 4.4], [5.14, 3.96, 5.84], [0.52, 4.83, 7.23], [5.87, 7.42, 0.55], [3.61, 1.96, 6.93], [3.09, 7.31, 3.94], [5.62, 6.18, 4.26], [10.62, 3.96, 4.61], [7.54, 9.41, 1.81], [1.65, 1.66, 4.35], [4.95, 10.43, 5.74], [8.34, 5.44, 0.86], [7.8, 2.58, 0.1], [2.67, 4.48, 10.32], [7.18, 1.56, 2.86], [4.38, 1.87, 3.53], [2.64, 6.16, 8.65], [6.55, 10.77, 9.9]]}}, "density": {"method": "The volume that VASP's r²SCAN+rVV10 gave after the learned potential's quench.", "known_error": "It was 4% from the measured density (root mean square) in 45 oxide glasses and dense films.", "g_per_cm3": 2.58}, "thermal_conductivity": {"method": "Calculated by the harmonic theory of Allen and Feldman, in r²SCAN+rVV10 without spin, by our plane-wave PAW DFT code. That relaxed the cell's atoms again at its volume, to 0.003 eV/Å, and found its force constants by perturbation theory, at 500 eV and Γ. They were interpolated to 4×4×4 wavevectors, with the long-ranged forces of the Born charges. A mode's diffusivity sums its couplings to the others by the heat flux, and we gave that sum's delta function a Gaussian's standard deviation of 1.6 meV, which is four spacings of the lower half of the modes. The modes have Bose–Einstein statistics, and the structure is frozen at every temperature. Anharmonicity, the long free paths of sound waves, any electrons' heat and a film's interfaces are left out.", "known_error": "It usually reads low, and it failed its check on films. For about 55 bulk oxide glasses at room temperature, it gave a median 0.8 of the measured value, and 0.65 to 1.1 for eight in ten. About a quarter of those were measured as diffusivities, which we multiplied by our own heat capacities. For 19 oxide and nitride films the median was 0.8 too, but that range was 0.5 to 1.6, and it predicted the changes between one laboratory's films no better than assuming none. In–Zn and In–Ga–Zn oxides read 0.45 to 0.75, and no oxide of Hf or Zr could be checked. Other temperatures are nearly unchecked, and the cold values can be much lower still, as Si₃N₄'s was at 100 K.", "at_300_k_w_per_m_k": 0.971, "along_x_y_and_z_at_300_k_w_per_m_k": [0.882, 1.05, 0.984], "by_temperature_w_per_m_k": {"100 K": 0.431, "150 K": 0.637, "200 K": 0.785, "250 K": 0.891, "300 K": 0.971, "400 K": 1.08, "500 K": 1.15, "600 K": 1.19}}, "dielectric_response": {"method": "Perturbation theory in r²SCAN+rVV10 by our DFT code, on a shifted 2×2×2 mesh, with the ions' part from the harmonic modes at Γ. One soft mode can dominate that part in a cell.", "known_error": "These weren't themselves checked against measurements. In 356 oxide cells both constants were a median 2% above those of a method in VASP, whose static constant erred by about 25% against measured oxides. That one was 1.6 to 1.8 times too high for five of nine films with much La or Zr, and only 0.4 to 0.6 of the four highest measured constants, those of Nb₂O₅, SrTa₂O₆, LaLuO₃ and a bismuth borate.", "electronic_dielectric_constant": 2.63, "static_dielectric_constant": 5.51, "mean_born_charges_e": {"Mg": 2.04, "N": -2.05, "O": -1.7, "Si": 3.16}}, "run_times": ["r²SCAN+rVV10 relaxation, perturbation theory with a field and Allen–Feldman sums in our DFT code (97 atoms): 340 s on 16 vCPUs (AMD EPYC)."]}